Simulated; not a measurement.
{"formula": "CoRh5Ga4", "space_group": "P4/mmm", "property": "Bader charges", "method": {"name": "r²SCAN, with Bader's analysis of the density", "program": "our DFT code", "known_error": "In our tests on over 100 crystals, our DFT code's and VASP's mean charges of an element differed by 0.01 e in the median, and by about 0.3 e at most, in perchlorates, where our DFT code's match a calculation with all the electrons."}, "notes": ["Sites are numbered by element in the order of the structure's list, and are given only where an element's atoms differ by 0.05 e or more.", "A Bader charge is not an oxidation state: in a salt it's usually smaller, and in an alloy it also counts how the atoms share the space.", "Our own script averages the atoms' charges, and gives any maximum of the density on a bond between two like atoms of a non-metal or metalloid to those atoms.", "Electrons between the atoms, as in an electride, count as an atom's unless the density has a maximum there.", "The remaining notes are on the crystal's structure and ground state.", "r²SCAN puts the magnetic metals Cr, Fe and Co too low in energy beside many of their compounds, so one that has been made can seem unstable, most of all where that element is among its competing phases.", "r²SCAN can give a metal moments that are too large, or that the real one lacks, and can choose the wrong order."], "caution": "The crystal's structure or ground state is in some doubt; see the notes after the results.", "values": {"mean_charges_e": {"Co": 0.48, "Rh": -0.64, "Ga": 0.68}, "charges_of_unlike_sites_e": {"Rh1": -0.67, "Rh2": -0.61, "Rh3": -0.66}, "mean_basin_volumes_Å3": {"Co": 10.5, "Rh": 16.2, "Ga": 10.7}}, "structure": {"cell": {"a": 2.998, "c": 14.923}, "sites": [["Co", "1a", 0, 0, 0], ["Rh", "1d", 0.5, 0.5, 0.5], ["Rh", "2h", 0.5, 0.5, 0.101], ["Rh", "2h", 0.5, 0.5, 0.3005], ["Ga", "2g", 0, 0, 0.1947], ["Ga", "2g", 0, 0, 0.3987]], "relaxed_in": "r²SCAN", "starting_structure": "a calculated one from the Alexandria database"}, "ground_state": {"method": "r²SCAN", "program": "our DFT code", "energy_above_hull_meV_per_atom": 35, "magnetic_order": "antiferromagnetic", "kind_of_order_is_decided_in_this_method": false}, "notes_on_the_results": {"notes": ["The remaining notes are on the crystal's structure and ground state.", "The magnetic order is undecided, since the lowest states are too close to rank with confidence."]}, "run_times": {"this_property": ["Our DFT code, r²SCAN single point with Bader charges (20 atoms, 324 k-points, spin-polarised): 31 s on 16 vCPUs (AMD EPYC)."]}}